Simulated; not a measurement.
{"subject": "Segregation of H to the coincidence interface of Mo(110) with N-terminated WC-type TaN(0001)", "series": ["Guests at the coincidence interface of Mo(110) with N-terminated WC-type TaN(0001), in which the guest changes", "H at the interfaces of Mo (bcc), in which the other material or the faces that meet changes"], "method": "Plane-wave PAW r²SCAN, at a cutoff of 510 eV, with no spin–orbit coupling, zero-point energy or entropy. The periodic cell has 187 sites and one guest for every 1.05 nm² of the interface, 7.7 Å from its images. Its size is fixed, and its second interface, whose atoms are held, is 12.6 Å away across the Mo. The learned potential PET-MAD proposed forms at the interface from 106 starts. r²SCAN relaxed 7 of those forms, mostly the likeliest to be lowest. The perfect crystal, in a cell of 128 sites, was searched likewise. The starts had the guest both on sites and in holes, and an atom that it replaces goes to the perfect crystal. A guest beside a vacancy wasn't tried, and a large one may lie lower there. Nor was it tried on the sites of the TaN or inside that, where it may lie lower. Relaxations ran to 0.015 eV/Å, looser than the program's default, on 3 k-points with a Gaussian smearing of 0.25 eV. Each energy is a single point on 24 k-points, at a smearing of 0.15 eV, with a search for lower electronic states, extrapolated to no smearing. In those the program solves a few k-points and interpolates to the rest, which isn't its default, and the search's trials take a coarser mesh. The other cells' meshes are about as dense. The other methods are such single points on r²SCAN's lowest structures, scaled to their own volume of Mo: PBEsol (480 eV, lengths × 0.9932) and RPBE (480 eV, lengths × 1.008). Neighbours are an element's atoms up to 1.25 times as far as its nearest. A segregation energy is a form's energy less that of the guest's lowest form in the perfect crystal, so a negative one means that the interface binds it. Whether the guest would dissolve or precipitate isn't tested.", "known_errors": "In our tests on 6 cases at interfaces, twice the area moved the lowest segregation energy by 0.04 eV on average (8% of the mean size, and at most 0.11 eV), and the change in the work of separation by 0.07 eV on average (8% of the mean size, and at most 0.18 eV). Harder searches on other potentials found a form over 0.05 eV lower, in the bulk or at the interface, in none of 20 random cases, and on the faces in 4 of 20. None of those tests had a compound wire or SiO2. ", "lab_check": "Too few measurements could be compared to pass or fail our segregation energies at interfaces. Against the only one, a loosely measured enthalpy at Al's interface with Al₂O₃, r²SCAN bound the guest too weakly, by 57% of the measured size.", "clean_interface": {"method": "r²SCAN", "surface_cells_of_wire_and_partner": [15, 14], "angle_between_their_shortest_lattice_vectors_deg": 0.4, "wire_strain_percent": 0, "partner_principal_strains_percent": [1.4, -0.7], "wire_thickness_A": 12.6, "partner_thickness_A": 10.1, "wire_atoms_in_a_full_layer": 15, "wire_atoms_added_at_the_interface": -1, "wires_outer_layers": [{"atoms": 14, "spacing_from_the_partners_first_layer_A": 1.42}], "pairs_across_the_interface": {"Mo-N": {"shortest_A": 2.14, "within_2.7_A": {"pairs_per_nm2": 39.9, "mean_A": 2.22}}, "Mo-Ta": {"shortest_A": 2.81, "within_3.89_A": {"pairs_per_nm2": 13.3, "mean_A": 2.83}}}, "work_of_separation_J_m2": 5.68, "parted_face": "The faces keep the interface's own arrangement or number of atoms, so they aren't both perfect.", "work_of_adhesion_against_a_perfect_face_J_m2": 5.22, "work_of_parting_one_layer_within_the_wire_J_m2": 5.94, "found_by": "learned potentials' searches over translations and the number of the wire's atoms, with the lowest forms relaxed in r²SCAN. The orientation and termination were chosen, and the interface was kept sharp."}, "in_the_perfect_crystal": [{"form": "interstitial", "r²SCAN": {"nearest_site_of_the_clean_cell_A": 1.76, "guest_to_neighbours_A": {"Mo": [1.83, 1.83, 1.83, 1.83]}, "guest_Voronoi_volume_A3": 8.8, "largest_move_of_the_host_A": 0.07, "guest_Bader_charge_e": -0.56}}], "at_the_interface": [{"form": "interstitial, 1.7 Å from the plane", "such_places_per_nm2": 0.95, "r²SCAN": {"nearest_site_of_the_clean_cell_A": 1.95, "guest_to_neighbours_A": {"Mo": [1.98, 2.01, 2.02, 2.02, 2.05, 2.35]}, "guest_Voronoi_volume_A3": 8.9, "largest_move_of_the_host_A": 0.08, "guest_Bader_charge_e": -0.53, "segregation_energy_eV": -0.83}}, {"form": "interstitial, 1.7 Å from the plane", "such_places_per_nm2": 0.95, "r²SCAN": {"nearest_site_of_the_clean_cell_A": 1.9, "guest_to_neighbours_A": {"Mo": [1.95, 2.0, 2.01, 2.06, 2.07, 2.41]}, "guest_Voronoi_volume_A3": 9.0, "largest_move_of_the_host_A": 0.07, "guest_Bader_charge_e": -0.53, "segregation_energy_eV": -0.8}}, {"form": "interstitial, 1.7 Å from the plane", "such_places_per_nm2": 0.95, "r²SCAN": {"nearest_site_of_the_clean_cell_A": 1.85, "guest_to_neighbours_A": {"Mo": [1.98, 1.98, 2.0, 2.02, 2.11, 2.32]}, "guest_Voronoi_volume_A3": 8.8, "largest_move_of_the_host_A": 0.14, "guest_Bader_charge_e": -0.54, "segregation_energy_eV": -0.79}}, {"form": "interstitial, 1.6 Å from the plane", "such_places_per_nm2": 0.95, "r²SCAN": {"nearest_site_of_the_clean_cell_A": 1.83, "guest_to_neighbours_A": {"Mo": [1.93, 1.96, 1.96, 2.08, 2.18]}, "guest_Voronoi_volume_A3": 9.2, "largest_move_of_the_host_A": 0.14, "guest_Bader_charge_e": -0.54, "segregation_energy_eV": -0.71}}, {"form": "interstitial, 1.7 Å from the plane", "such_places_per_nm2": 0.95, "r²SCAN": {"nearest_site_of_the_clean_cell_A": 1.77, "guest_to_neighbours_A": {"Mo": [1.95, 1.95, 2.01, 2.02, 2.17, 2.3]}, "guest_Voronoi_volume_A3": 8.8, "largest_move_of_the_host_A": 0.18, "guest_Bader_charge_e": -0.54, "segregation_energy_eV": -0.7}}, {"form": "interstitial, 1.4 Å from the plane", "such_places_per_nm2": 0.95, "r²SCAN": {"nearest_site_of_the_clean_cell_A": 1.81, "guest_to_neighbours_A": {"Mo": [1.9, 1.92, 1.93, 1.94]}, "guest_Voronoi_volume_A3": 9.6, "largest_move_of_the_host_A": 0.12, "guest_Bader_charge_e": -0.54, "segregation_energy_eV": -0.6}}], "lowest_form": {"segregation_energy_eV": {"r²SCAN": -0.83, "PBEsol": -0.87, "RPBE": -0.77}, "agreement": "The methods agree on the sign. In r²SCAN, PBEsol and RPBE the interface binds the guest. They span 0.10 eV, or 11% of the largest."}, "cohesion": {"method": "The cell is parted between its two materials by 13 Å of vacuum, with a dipole correction, and relaxed. The change in the work of separation is the guest's energy on the faces less that in its lowest form at the interface (Rice and Wang's measure), so a positive one strengthens it and a negative one embrittles it. This is ideal brittle parting, with no plasticity, and it matters only as far as the guest gathers there. r²SCAN relaxed 3 of the potential's forms on the faces. The two materials stay joined at the cell's second interface.", "lab_check": "This sort missed its lab check, of the sign of a guest's effect on adhesion. With the guest in the lowest form that counted on either face, r²SCAN (in some cases r²SCAN+rVV10) had the right sign in 12 of 13 cases where it lowers a measured adhesion, and in 6 of 11 where it raises one (3 of 11 before we found values on oxides' faces unsound, and stopped counting them). With the guest kept on the wire's face those were 9 of 13 and 9 of 11. Most of the measurements are loose, and a bare face can be far more reactive than a real one.", "doubts": ["Some of these results are doubtful; see the notes after them."], "with_the_guest_on_the_face_of_the_wire": {"form": "added, 1.1 Å beyond the outermost plane of the face of Mo", "r²SCAN": {"guest_to_neighbours_A": {"Mo": [1.97, 2.0, 2.02]}, "largest_move_of_the_host_A": 0.06, "guest_Bader_charge_e": -0.53, "change_in_work_function_eV": 0.02, "segregation_energy_eV": -1.5}, "change_in_work_of_separation_eV_per_guest": {"r²SCAN": -0.67, "PBEsol": -0.56, "RPBE": -0.64}, "at_this_coverage": {"r²SCAN": {"J_m2": -0.1, "percent_of_the_clean_work": -1.8}}, "agreement": "The methods agree on the sign. In r²SCAN, PBEsol and RPBE it lowers the work of this parting, which isn't the easiest. They span 0.11 eV, or 16% of the largest."}, "with_the_guest_on_the_face_of_the_other_material": {"form": "added, 1.1 Å beyond the outermost plane of the face of TaN", "r²SCAN": {"guest_to_neighbours_A": {"N": [1.02]}, "largest_move_of_the_host_A": 0.11, "guest_Bader_charge_e": 0.44, "change_in_work_function_eV": -0.33, "segregation_energy_eV": -1.88}, "change_in_work_of_separation_eV_per_guest": {"r²SCAN": -1.05, "PBEsol": -0.94, "RPBE": -0.99}, "at_this_coverage": {"r²SCAN": {"J_m2": -0.16, "percent_of_the_clean_work": -2.8}}, "agreement": "The methods agree on the sign. In r²SCAN, PBEsol and RPBE it lowers the work of separation of the interface. They span 0.11 eV, or 10% of the largest."}, "notes_on_the_results": {"doubts": ["Relaxed again without the guest, the host of the form on the Mo ends in another form, 1.39 eV below the clean parted cell in r²SCAN. The guest's energies there count from that host. If it takes that form only once the guest has gone, they're too high by as much.", "So its faces are metastable, and the value of a guest that disturbs them is unsure by up to about 1.5 eV."]}}, "structure": {"about": "The lowest form at the interface, relaxed in r²SCAN, in Å, from the guest outwards. The interface is normal to z.", "cell": [[0.0, 7.718, 0.0], [-13.643, 0.0, 0.0], [0.611, 1.803, 22.695]], "atoms": "H 0.00 0.00 0.00; Mo 0.30 1.68 1.01; Mo -1.66 -0.56 1.00; Mo 1.31 -1.15 1.02; Mo -1.09 1.07 -1.32; Mo -0.15 -1.56 -1.33; Mo 1.67 1.03 -1.29; N 1.57 0.48 2.42; N -1.33 1.06 2.42; N -0.37 -1.70 2.43; Mo 2.59 -1.51 -1.30; Mo -2.85 -1.50 -1.26; Mo -0.68 -3.29 0.99; Mo -2.62 2.17 0.99; Mo 3.29 0.97 0.98; Mo 0.78 -0.18 -3.52; Mo 0.76 3.60 -1.32; Mo -1.97 -0.18 -3.51; N 0.60 3.26 2.42; Mo -3.76 1.12 -1.24; Ta 0.29 1.57 3.83; N 2.54 -2.30 2.41; Ta 1.26 -1.20 3.82; N -3.25 -1.19 2.41; Ta -1.66 -0.64 3.83; Mo -0.13 2.39 -3.52; Mo -1.94 3.63 -1.28; Mo 2.28 3.79 0.99; Mo -1.05 -2.76 -3.52; Mo -4.55 -0.15 0.98; Mo -3.58 -2.85 0.99; Mo 4.26 -1.92 0.98; Mo 4.42 1.19 -1.37; Mo 1.69 -2.74 -3.55; N 3.52 2.62 2.39; Mo 3.50 -0.15 -3.57; Mo 2.59 2.41 -3.57; N -2.29 3.80 2.42; Ta 3.21 0.97 3.80; N 4.52 -0.19 2.36; Ta -2.63 2.11 3.83; N -4.23 1.53 2.41; Mo -2.88 2.41 -3.49; Ta -0.69 -3.39 3.83; Mo 3.50 3.70 -1.35; N 1.59 0.44 5.26; N -1.34 1.00 5.29; N -0.36 -1.75 5.28; Mo 5.33 -1.33 -1.33; Ta 2.23 3.75 3.81; Mo -3.80 -2.73 -3.49; Mo -4.70 -0.14 -3.49; Mo -5.59 -1.37 -1.24; Mo -0.12 -1.45 -5.73; Mo -1.04 1.11 -5.72; Ta 4.19 -1.80 3.80; Ta -4.57 -0.13 3.82; Ta -3.60 -2.87 3.83; Mo 5.22 2.98 0.98; Mo -4.67 3.74 -1.24; Mo 1.69 1.16 -5.77; Mo -5.51 2.53 0.97; N 0.61 3.20 5.27; Mo 6.19 0.22 0.96; Mo 4.41 -2.71 -3.56; N 2.57 -2.33 5.25; N -3.28 -1.21 5.28; Mo 2.59 -1.40 -5.78; Mo -2.87 -1.47 -5.69; N -6.17 -0.74 2.40; N 5.51 -2.96 2.37; N -5.20 -3.47 2.41; Mo -6.50 1.24 -1.25; N 3.54 2.62 5.24; Mo 5.32 2.44 -3.55; N -2.31 3.76 5.29; Ta 0.29 1.54 6.72; N 4.52 -0.14 5.23; Mo -3.79 1.11 -5.69; Ta 1.26 -1.22 6.70; N -4.25 1.54 5.27; Ta -1.66 -0.66 6.74; Mo -6.48 -2.50 0.96; Mo -5.61 2.45 -3.50; Mo 0.79 -4.00 -5.76; Ta 5.17 3.14 3.80; Mo 6.23 -0.12 -3.55; N 6.49 2.00 2.38; Ta -5.55 2.61 3.81; Ta 6.14 0.39 3.79; Mo -1.95 -4.04 -5.71; Mo 4.41 1.17 -5.79; Mo 6.23 -3.89 -1.28; Ta 3.22 0.97 6.68; Ta -2.63 2.10 6.74; Mo 3.51 -3.97 -5.79; Mo -6.52 -2.70 -3.52; Ta -6.52 -2.36 3.80; Mo 5.32 -1.41 -5.78; Ta 2.24 3.73 6.69; Ta -0.69 4.30 6.73; Mo 0.77 -0.10 -8.03; Ta 4.19 -1.79 6.67; Ta -4.58 -0.11 6.71; N 5.49 -2.90 5.23; Mo -1.97 -0.19 -7.89; Mo -5.61 -1.44 -5.72; N -6.20 -0.69 5.25; Ta -3.61 -2.86 6.73; N -5.22 -3.44 5.26; N 1.60 0.42 8.12; N -1.34 0.99 8.18; N -0.36 -1.77 8.15; Mo -0.16 2.45 -8.00; Mo -4.70 -4.03 -5.71; Mo -1.06 -2.72 -7.92; N 6.47 2.06 5.24; Mo 1.70 -2.67 -8.02; Mo -2.87 2.35 -7.91; Mo -6.52 1.15 -5.74; N 0.62 3.19 8.14; Mo 3.53 -0.10 -8.04; Mo 2.61 2.48 -8.05; N 2.58 -2.34 8.11; N -3.29 -1.20 8.17; Ta 5.17 3.17 6.67; Ta 6.14 0.42 6.68; Ta -5.55 2.64 6.70; Mo -4.70 -0.27 -7.90; Mo -3.80 -2.83 -7.92; N 3.55 2.61 8.11; N 4.52 -0.14 8.10; N -2.32 3.75 8.19; N -4.26 1.56 8.16; Mo 6.22 -3.99 -5.77; Mo 4.43 -2.69 -8.05; Ta -6.53 -2.33 6.68; Ta 0.33 1.53 9.61; Ta 1.31 -1.24 9.58; Ta -1.65 -0.66 9.65; Mo 5.35 2.43 -8.04; Mo -5.58 2.33 -7.97; Ta 3.24 0.94 9.55; Mo 6.24 -0.18 -8.02; N 5.49 -2.90 8.10; Mo -0.12 -1.36 -10.12; Ta -2.65 2.12 9.67; N -6.21 -0.67 8.12; Mo -1.11 1.15 -10.18; Mo 1.66 1.29 -10.17; Ta 2.28 3.71 9.57; Ta -0.67 4.29 9.63; N 6.46 2.08 8.11; Ta 4.20 -1.81 9.54; N -5.24 4.31 8.14; Mo -2.79 -1.59 -10.11; Ta -4.62 -0.07 9.59; Mo 2.61 -1.20 -10.27; Ta -3.64 -2.82 9.63; Mo -6.48 -2.79 -8.01; Mo -3.77 0.79 -10.06; Mo 0.81 -3.86 -10.14; N 1.67 0.41 10.85; N -0.25 -1.79 10.86; Mo -1.85 -3.98 -10.12; N -1.25 0.98 10.93; Ta 5.16 3.16 9.55; Mo 4.51 1.25 -10.29; N 0.71 3.19 10.87; Ta 6.12 0.42 9.56; Ta -5.60 2.67 9.57; N 2.64 -2.36 10.86; Mo 3.58 -3.81 -10.29; N -3.41 -1.10 10.99; Mo -5.42 -1.73 -10.24; Mo 5.46 -1.45 -10.29; N 3.58 2.56 10.93; Ta -6.56 -2.31 9.56; N 4.53 -0.20 10.95; N -2.37 3.82 11.05; N -4.38 1.64 10.98; Mo -4.49 -4.38 -10.20; Mo -6.37 0.94 -10.27; N 5.48 -2.93 10.96; N -6.27 -0.65 10.98; Mo 6.40 -4.12 -10.28; N 6.42 2.06 10.96; N -5.33 4.36 10.97"}, "run_times": ["relaxations with the learned potential PET-MAD, which propose the guest's sites, 4 runs (128 to 187 atoms): 63 to 658 s each on 16 vCPUs (AMD EPYC, Intel Xeon).", "r²SCAN relaxation, 12 runs (128 to 188 atoms): 151 to 910 s each on 8 vCPUs (AMD EPYC, Intel Xeon).", "r²SCAN single point, with a search for lower electronic states, in the DFT code, 4 runs (128 to 187 atoms): 35 to 198 s each on one H200.", "PBEsol stresses of the perfect crystal, for its lattice, in the DFT code (1 atoms): 5 s on 16 vCPUs (AMD EPYC).", "PBEsol single point, with a search for lower electronic states, in the DFT code, 3 runs (129 to 187 atoms): 26 to 43 s each on one H200.", "PBEsol single point, with a search for lower electronic states, in the DFT code, 2 runs (128 to 188 atoms): 269 to 504 s each on 16 vCPUs (AMD EPYC, AMD EPYC 9R45).", "RPBE stresses of the perfect crystal, for its lattice, in the DFT code (1 atoms): 4 s on 16 vCPUs (AMD EPYC).", "RPBE single point, with a search for lower electronic states, in the DFT code, 3 runs (129 to 187 atoms): 21 to 50 s each on one H200.", "RPBE single point, with a search for lower electronic states, in the DFT code, 2 runs (128 to 188 atoms): 164 to 678 s each on 16 vCPUs (AMD EPYC, AMD EPYC 9R45).", "r²SCAN single point, with a search for lower electronic states, in the DFT code, 6 runs (188 atoms): 1,064 to 8,067 s each on 16 vCPUs (AMD EPYC, Intel Xeon).", "r²SCAN relaxation (187 atoms): 22 s on one H200.", "r²SCAN relaxation, 6 runs (187 to 188 atoms): 557 to 1,403 s each on 16 vCPUs (AMD EPYC, AMD EPYC 9R45, Intel Xeon, Intel Xeon 6975P-C).", "r²SCAN single point, with a search for lower electronic states, in the DFT code, 3 runs (187 to 188 atoms): 4,935 to 10,426 s each on 32 vCPUs (AMD EPYC 9755, Intel Xeon).", "r²SCAN single point, with a search for lower electronic states, in the DFT code, 2 runs (188 atoms): 221 to 223 s each on one H100.", "PBEsol single point, with a search for lower electronic states, in the DFT code, 5 runs (187 to 188 atoms): 50 to 53 s each on one H100.", "RPBE single point, with a search for lower electronic states, in the DFT code, 5 runs (187 to 188 atoms): 55 to 63 s each on one H100."]}